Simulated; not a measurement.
{"formula": "Ca2Cu3ZnGe4", "space_group": "P-4m2", "property": "optical response and colour of a metal", "method": {"name": "r²SCAN", "program": "dft", "known_error": "In our tests on 21 metals, its reflectance near 633 nm missed the measured one by 4 percentage points in the median, but by 19 to 28 in copper, TiN and AuAl₂, and in an earlier test by 38 in VN."}, "notes": ["The spectrum is that of independent particles, without local fields or spin–orbit coupling. The free electrons' damping isn't calculated, but taken as 0.1 eV. The transitions between bands are smeared by 0.1 eV, and their lifetimes, which would smooth peaks and dips, are left out.", "A reflectance is a flat surface's at normal incidence, and the colour is that of its mirror reflection in daylight. They and ε are means over polarisations. The film is free-standing and has that mean ε, and the sunlight is AM1.5G. The sphere is far smaller than the wavelength, and a value for a range is a mean over photon energy. The dip is the lowest clear local minimum from 390 to 750 nm, and its place is only rough.", "r²SCAN puts the filled d bands of Cu too high, so any transitions from them begin too low, in a true metal by some tenths of an eV.", "The lowest plasmon is taken as the first energy at which ε₁ rises through zero with an ε₂ under 2, or under 5 if that zero is sharp. The strongest peak of energy loss can lie far higher. Over 8 eV ε₁ often grazes zero, so the plasmon can be many eV wide, and another zero could have counted. Its energy hasn't been tested against measurement."], "structure": {"cell": {"a": 4.099, "c": 10.455}, "sites": [["Ca", "2g", 0, 0.5, 0.2486], ["Cu", "1a", 0, 0, 0], ["Cu", "2g", 0, 0.5, 0.6335], ["Zn", "1b", 0.5, 0.5, 0], ["Ge", "1c", 0.5, 0.5, 0.5], ["Ge", "1d", 0, 0, 0.5], ["Ge", "2g", 0, 0.5, 0.8617]], "relaxed_in": "r²SCAN", "starting_structure": "a calculated one from the Alexandria database"}, "values": {"unscreened_plasma_energy_of_free_electrons_eV": 5.22, "least_unscreened_plasma_energy_over_polarisations_eV": 3.97, "polarisation_of_plasmon_and_onset": "across c", "lowest_plasmon_eV": 14.54, "interband_onset_eV": null, "reflectance_percent": {"450 nm": 40, "550 nm": 40, "633 nm": 54, "650 nm": 55}, "permittivity_at_633_nm": {"ε1": -4.2, "ε2": 7.6}, "dip_in_reflectance": {"wavelength_nm": 520, "reflectance_percent": 38}, "interband_ε2": {"0.5 eV": 71, "0.75 eV": 31, "1 eV": 20, "1.25 eV": 19, "1.5 eV": 16, "2 eV": 7.1, "3 eV": 13, "5 eV": 7.6}, "plasmonic_quality_−ε1/ε2_at_633_nm": 0.55, "colour_CIELAB": {"L*": 72, "a*": 10, "b*": 4, "C*": 11}, "sunlight_absorbed_by_an_opaque_piece_percent": 39, "daylight_through_a_10_nm_film_percent": 46, "width_of_hyperbolic_range_eV": 0.0, "absorption_of_a_small_sphere_in_water_um2_per_um3": {"400 to 700 nm": 20, "700 to 1350 nm": 7.2}, "mean_interband_ε2_from_800_to_2500_nm": 26}, "ground_state": {"method": "r²SCAN", "program": "dft", "energy_above_hull_meV_per_atom": 31, "magnetic_order": "none"}, "notes_on_the_results": {"notes": ["The free electrons' plasma energy is 5.22 eV (5.7 across c and 4.0 along c). The plasmon is given for light polarised across c, where the crystal conducts best. That polarisation's ε₁ first rises through zero at 2.33 eV, but with an ε₂ of 7.3 that is too damped to count as a plasmon. The lowest zero that is sharp, or has little loss, is the plasmon at 14.54 eV.", "Up to 8 eV, the mean ε₂ of the transitions between bands has a local peak of 14 at 3.6 eV. For light polarised across c, the ε₂ of the transitions between bands is already over 1 at 0.3 eV, the lowest energy that is looked at, so no onset is given. A clear window, in which it stays under 1 just above the plasmon, is looked for only where the plasmon lies under 5 eV.", "At 633 nm, by axis, ε is −8.4 + 8.0i across c and 4.2 + 6.6i along c. Depending on the polarisation, it reflects 66% across c and 29% along c, a contrast of 38 points by the unrounded values.", "Between 0.5 and 5 eV, a small sphere of it in water absorbs with its most prominent peak at 2.19 eV, where its cross-section for each volume is 27 μm² per μm³ and ε is −2.8 + 6.5i for the polarisation that absorbs most. By 5 eV that cross-section has risen further, to 70. The sphere's plasmon needs ε₁ near −3.5 and a small ε₂.", "From 1.78 eV to 2.33 eV, ε₁ is negative for one polarisation and positive for another, and that is the widest of several such stretches. But to count as hyperbolic it has to be larger in size than ε₂ in both, and no such range is 0.05 eV wide. Within that stretch it comes nearest at 2.07 eV, where ε is −5.7 + 7.0i across c and 6.4 + 7.9i along c."]}, "run_times": {"this_property": ["r²SCAN single point with independent-particle optics (10 atoms, 384 k-points, 192-point k-mesh for the optics, 136 bands, k·p interpolation between the k-points): 2.5 min on 4 vCPUs (AMD EPYC)."]}}